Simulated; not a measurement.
{"formula": "CdBiSb", "space_group": "C2", "property": "plasma frequency and Fermi velocity", "method": {"name": "r²SCAN+rVV10", "program": "The DFT code and BoltzTraP2 26.3.1", "known_error": "In our tests on 28 metals, its plasma frequencies missed the measured ones by 13% in the median and were mostly too high, most of all in the magnets Fe and FeSn, at 1.7 and 2.6 times the measured."}, "notes": ["BoltzTraP2 interpolated the bands from 6621 irreducible k-points. The sums over the Fermi surface are at 300 K, without spin–orbit coupling. The plasma frequency is Drude's, unscreened. All electrons are taken to have one mean free path λ, which isn't calculated. Correlations that make electrons heavier are left out."], "caution": "Some of these results are doubtful; see the notes after them.", "structure": {"cell": {"a": 4.702, "b": 12.471, "c": 6.32, "beta": 95.57}, "sites": [["Cd", "4c", 0.0053, 0, 0.2537], ["Bi", "4c", 0.0666, 0.6664, 0.7427], ["Sb", "4c", 0.0476, 0.354, 0.2318]], "relaxed_in": "r²SCAN+rVV10", "starting_structure": "a calculated one from the Alexandria database"}, "values": {"plasma_frequency_eV": 1.7, "rms_fermi_velocity_1e5_m_per_s": 5.86, "resistivity_times_mean_free_path_1e-16_ohm_m2": 115, "lowest_plasma_frequency_eV": 0.76, "highest_plasma_frequency_eV": 2.73, "resistivity_times_mean_free_path_along_best_axis_1e-16_ohm_m2": 50.0, "resistivity_times_mean_free_path_along_worst_axis_1e-16_ohm_m2": 366}, "ground_state": {"method": "r²SCAN+rVV10", "program": "dft", "energy_above_hull_meV_per_atom": 103, "magnetic_order": "none"}, "notes_on_the_results": {"notes": ["The plasma frequency is 2.73 eV at 6° from the normal to the ab plane, 0.80 at 6° from a and 0.76 along b, with a root mean square of 1.70. On their own k-mesh, these sums have 0.099 states per eV and atom at the Fermi level.", "The resistivity times λ is 50.0 × 10⁻¹⁶ Ω m² at 6° from the normal to the ab plane, 303 at 6° from a and 366 along b, with a harmonic mean of 115.", "Its free electrons move almost only along one direction. Such a metal often opens a gap by a Peierls distortion, which needs a larger cell or less symmetry than the relaxation allows.", "The remaining notes are on the crystal's structure and ground state.", "Spin–orbit coupling takes the ground state's density of states at the Fermi level from 0.10 to 0.13 per eV per atom."]}, "run_times": {"this_property": ["r²SCAN+rVV10 single point with band energies, 10 runs (6 atoms, 324 k-points): from 12 s (bands at 124 k-points) to 74 s (bands at 3,311 k-points) on 16 vCPUs (AMD EPYC), summing to 5.8 min.", "BoltzTraP2, band interpolation and Boltzmann transport, 4 runs (6 atoms): from 3 s (2 bands, 124 irreducible k-points) to 21 s (3 bands, 2,367 irreducible k-points) on 4 vCPUs (AMD EPYC), summing to 33 s.", "BoltzTraP2, band interpolation and Boltzmann transport (6 atoms, 3 bands, 6,621 irreducible k-points): 3.3 min on 32 vCPUs (Intel Xeon).", "Together these used 3.4 vCPU-hours."]}}